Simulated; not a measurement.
{"material": "amorphous SiO₂/largely crystalline HfO₂ with an oxide layer of 50% Rb and 50% Ta", "family": "dipole layers between amorphous silica and largely crystalline hafnia", "design": {"dopant": "Rb", "codopant": "Ta", "share": 50}, "added_cations_1e14_per_cm2": {"Rb": 3.63, "Ta": 3.63}, "method": "Learned potentials made this structure. NEP89 quenched the two films, and PET-MAD relaxed them, and then, with every mass set to 25 u, melted the middle of the stack at 5000 K, held it at 3200 K for 4.5 ps, cooled it to 1400 K in 9 ps and then to 100 K, and relaxed it. r²SCAN at 500 eV (PAW, Γ point, dipole correction) then relaxed it for up to 12 steps, towards 0.12 eV/Å. Atoms tagged 0 stayed where the potentials put them, and those tagged 2 moved as one body. The undoped stacks' and crystalline oxides' values were calculated beforehand in the DFT code, with the same PAW files. A threshold shift is the vacuum step of a blank, which is the same stack with a layer of HfO₂, less this stack's.", "check_against_measurements": "This method missed its check: for six elements, differences between mean shifts were 0.32 V off, where 0.25 was allowed and predicting no change gives 0.44. That supports a large change's direction, and not its size. The other quantities are unchecked. No measured shift was compared for Rb.", "limits": "There is no silicon channel, gate metal or fixed charge, and the layer was put at the interface by hand. The potentials have no explicit long-range electrostatics. PET-MAD's energies favour large dipoles more than r²SCAN's do, so it probably exaggerates differences between layers. The slab's free faces can set its gap. The melt's height is fixed by an assumed volume for each oxide, which the added thickness mostly repeats.", "note": "This is one small glass. Its step scatters from glass to glass by 0.6 to 1.2 V, depending on the layer, so only the mean of many is a prediction. A state's shares are as the DFT code divides it among the atoms, and another division would give other shares.", "zero_of_the_shifts": "The blank only adds HfO₂ to HfO₂, which should shift nothing, yet its vacuum step lies 0.26 ± 0.05 V from that of the stack with no layer, for an unknown cause. So the zero of these shifts is unsure by about that much, and those from the blank were mostly more negative than the measured ones.", "threshold_shift_of_all_cells_V": {"mean": -1.18, "standard_error": 0.084, "cells": 128, "mean_from_the_stack_with_no_layer": -0.916}, "r2SCAN": {"vacuum_step_hafnia_less_silica_eV": 0.302, "slab_gap_eV": 3.68, "highest_filled_state_shares": {"Si": 0.0, "O": 0.96, "Hf": 0.04, "Ta": 0.0, "Rb": 0.0}, "lowest_empty_state_shares": {"Si": 0.01, "O": 0.37, "Hf": 0.18, "Ta": 0.43, "Rb": 0.0}, "threshold_shift_V": -1.55, "largest_force_left_eV_per_angstrom": 0.134, "dopants": {"Rb": {"effective_coordination_number": 6.82, "oxygen_bond_angstrom": 2.958, "share_of_its_oxygens_on_Si": 0.55, "share_of_its_oxygens_on_Hf": 0.45}, "Ta": {"effective_coordination_number": 5.01, "oxygen_bond_angstrom": 1.938, "share_of_its_oxygens_on_Si": 0.21, "share_of_its_oxygens_on_Hf": 0.68}}, "Si_O_Si_bridges": 46, "oxygens_on_one_Si": 5, "O_O_bonds": 0}, "structure_from_the_learned_potentials": {"cell_angstrom": [10.5, 10.5, 30.0], "elements": "Si O O O O O O Si O Si O O Si O Si Si O O O O O O O Si O Si Si Si O Si O O Si O Si O O O Si Si O O O O O O Si Si O O O O O O Si Si O O O O O Si Si O O O O Si O Si O Si Hf O O Hf O O Hf Hf Hf O O Hf O O Hf O O O O O O Hf Hf O O Hf O O O O O O O O Hf O O Hf O O Hf Hf O O Hf O O O O O O Hf O Hf O O O Hf O O O Hf Hf Hf Hf O O O O O Hf Hf O Ta Ta O O Rb Rb O O O O Ta Rb Ta O O O O O Rb", "tags": "11101010101011101001100101010110001111101001011000011100110100110100000121111222111222112121221211121112111222122122121122212111121221212121222211111111111111111111", "positions_angstrom": [[8.534, 3.928, 11.882], [2.807, 0.921, 12.391], [8.888, 7.482, 12.162], [4.388, 4.452, 6.353], [4.053, 10.266, 14.408], [7.135, 4.186, 6.286], [1.868, 1.187, 14.833], [8.097, 5.47, 6.662], [10.1, 3.494, 11.653], [2.338, 1.19, 6.097], [6.545, 1.57, 10.044], [5.652, 2.505, 7.73], [5.023, 7.213, 9.862], [6.011, 6.165, 10.578], [9.297, 6.523, 13.417], [0.326, 8.301, 8.722], [7.519, 9.303, 11.054], [5.387, 7.601, 8.331], [7.51, 8.94, 7.264], [5.898, 0.374, 12.178], [2.513, 7.232, 12.083], [2.685, 3.723, 8.065], [7.8, 0.941, 7.855], [0.995, 3.908, 10.91], [9.202, 10.196, 5.709], [6.24, 1.847, 11.622], [0.176, 9.542, 6.04], [1.821, 7.604, 13.495], [9.549, 5.746, 5.961], [3.324, 2.195, 11.545], [7.562, 2.614, 12.253], [5.148, 8.707, 6.069], [6.307, 1.23, 8.502], [0.181, 9.492, 7.654], [2.627, 0.143, 13.83], [9.204, 4.37, 16.763], [9.714, 8.74, 9.844], [3.556, 6.504, 9.834], [7.265, 5.514, 9.452], [5.132, 10.328, 6.325], [7.012, 3.849, 18.506], [1.743, 5.409, 6.125], [5.978, 4.854, 8.567], [7.972, 7.028, 9.638], [0.517, 6.892, 7.932], [3.302, 1.817, 9.946], [2.166, 6.826, 10.548], [0.481, 6.482, 6.358], [0.49, 7.967, 5.572], [2.345, 2.781, 5.64], [3.814, 0.568, 5.78], [4.995, 8.649, 10.699], [1.569, 8.135, 9.781], [1.17, 5.493, 10.573], [2.765, 4.144, 6.495], [6.256, 7.944, 7.0], [7.897, 4.442, 10.533], [5.92, 8.5, 13.153], [8.501, 5.274, 8.237], [4.856, 2.678, 11.882], [6.557, 0.323, 5.662], [7.849, 10.387, 6.593], [6.04, 9.289, 11.77], [1.729, 9.257, 13.609], [1.267, 0.123, 5.468], [0.949, 2.852, 9.64], [5.297, 0.058, 7.951], [2.272, 2.344, 8.811], [1.971, 1.234, 7.681], [5.749, 4.013, 7.176], [7.004, 6.656, 6.382], [8.5, 8.058, 10.691], [9.928, 2.232, 24.097], [4.535, 5.314, 16.179], [4.861, 0.142, 20.119], [0.56, 4.394, 18.423], [9.063, 0.915, 16.747], [3.53, 3.981, 24.524], [2.088, 7.48, 23.002], [4.679, 5.729, 24.09], [3.384, 6.424, 19.618], [6.489, 3.073, 16.221], [5.222, 5.626, 18.982], [9.927, 5.731, 24.106], [5.928, 5.73, 22.505], [5.97, 0.479, 24.471], [8.164, 2.729, 17.198], [1.745, 0.453, 20.901], [8.779, 7.482, 24.532], [7.028, 8.954, 18.539], [8.782, 0.488, 24.532], [2.917, 10.362, 18.381], [8.78, 3.98, 24.527], [4.677, 9.227, 24.096], [9.155, 6.429, 16.842], [0.678, 9.225, 22.52], [0.792, 6.035, 16.921], [7.418, 5.576, 19.652], [7.373, 0.419, 20.898], [0.722, 3.983, 24.47], [4.712, 8.167, 19.612], [0.68, 2.68, 17.076], [0.949, 2.94, 19.744], [3.206, 9.228, 22.708], [1.725, 5.465, 19.632], [3.941, 2.111, 16.696], [3.076, 9.672, 20.165], [8.458, 2.233, 22.708], [0.722, 0.481, 24.47], [7.344, 7.482, 22.998], [8.842, 2.351, 19.404], [3.53, 7.479, 24.522], [9.929, 9.231, 24.107], [5.171, 3.868, 17.494], [8.457, 9.234, 22.721], [3.202, 5.73, 22.707], [6.34, 9.182, 20.416], [0.685, 2.23, 22.514], [7.265, 4.01, 20.929], [6.915, 1.006, 18.234], [0.676, 5.734, 22.518], [3.209, 2.228, 22.713], [5.971, 3.986, 24.47], [4.686, 0.708, 18.03], [3.531, 0.478, 24.526], [6.787, 2.229, 20.039], [4.957, 2.53, 19.077], [9.362, 5.564, 19.045], [2.672, 4.215, 17.534], [7.345, 0.483, 23.004], [2.428, 7.798, 20.762], [8.456, 5.733, 22.717], [5.97, 7.476, 24.466], [5.565, 7.563, 17.613], [7.342, 3.983, 22.998], [10.433, 1.561, 20.472], [4.677, 2.23, 24.103], [7.086, 10.283, 15.118], [5.931, 2.236, 22.52], [7.31, 6.481, 17.72], [0.721, 7.482, 24.48], [5.931, 9.226, 22.513], [2.092, 3.979, 22.998], [2.094, 0.479, 22.999], [2.673, 7.038, 14.745], [2.678, 5.802, 16.261], [8.592, 10.102, 17.983], [3.342, 7.051, 17.69], [2.21, 4.216, 15.015], [5.458, 5.607, 13.501], [10.221, 7.749, 20.391], [2.306, 3.448, 11.774], [9.786, 10.36, 19.38], [8.78, 6.853, 14.896], [5.058, 9.531, 16.911], [5.639, 9.292, 14.977], [9.467, 0.966, 10.104], [2.188, 2.684, 16.078], [8.66, 5.044, 13.054], [7.29, 7.378, 20.788], [9.311, 8.523, 17.228], [0.404, 6.812, 13.497], [5.903, 7.544, 15.655], [9.606, 9.923, 14.519]]}, "structure_after_r2SCAN": {"cell_angstrom": [10.5, 10.5, 30.0], "elements": "Si O O O O O O Si O Si O O Si O Si Si O O O O O O O Si O Si Si Si O Si O O Si O Si O O O Si Si O O O O O O Si Si O O O O O O Si Si O O O O O Si Si O O O O Si O Si O Si Hf O O Hf O O Hf Hf Hf O O Hf O O Hf O O O O O O Hf Hf O O Hf O O O O O O O O Hf O O Hf O O Hf Hf O O Hf O O O O O O Hf O Hf O O O Hf O O O Hf Hf Hf Hf O O O O O Hf Hf O Ta Ta O O Rb Rb O O O O Ta Rb Ta O O O O O Rb", "tags": "11101010101011101001100101010110001111101001011000011100110100110100000121111222111222112121221211121112111222122122121122212111121221212121222211111111111111111111", "positions_angstrom": [[8.522, 3.898, 11.851], [2.743, 0.852, 12.228], [8.736, 7.337, 12.049], [4.388, 4.452, 6.353], [3.875, 10.159, 14.24], [7.135, 4.186, 6.286], [1.616, 1.152, 14.554], [8.097, 5.47, 6.662], [10.088, 3.472, 11.617], [2.338, 1.19, 6.097], [6.525, 1.549, 10.044], [5.652, 2.505, 7.73], [5.026, 7.219, 9.876], [6.013, 6.157, 10.58], [9.118, 6.48, 13.381], [0.326, 8.301, 8.722], [7.518, 9.307, 11.039], [5.387, 7.601, 8.331], [7.51, 8.94, 7.264], [5.928, 0.366, 12.211], [2.4, 7.155, 12.109], [2.685, 3.723, 8.065], [7.8, 0.941, 7.855], [0.987, 3.888, 10.891], [9.202, 10.196, 5.709], [6.223, 1.826, 11.621], [0.176, 9.542, 6.04], [1.63, 7.598, 13.462], [9.549, 5.746, 5.961], [3.31, 2.17, 11.501], [7.56, 2.582, 12.216], [5.148, 8.707, 6.069], [6.307, 1.23, 8.502], [0.181, 9.492, 7.654], [2.462, 0.088, 13.661], [8.709, 4.257, 16.666], [9.698, 8.697, 9.836], [3.556, 6.518, 9.864], [7.248, 5.525, 9.444], [5.132, 10.328, 6.325], [6.424, 3.745, 18.341], [1.743, 5.409, 6.125], [5.978, 4.854, 8.567], [7.868, 7.089, 9.505], [0.517, 6.892, 7.932], [3.344, 1.835, 9.897], [2.143, 6.805, 10.548], [0.481, 6.482, 6.358], [0.49, 7.967, 5.572], [2.345, 2.781, 5.64], [3.814, 0.568, 5.78], [5.004, 8.643, 10.728], [1.567, 8.127, 9.776], [1.159, 5.462, 10.516], [2.765, 4.144, 6.495], [6.256, 7.944, 7.0], [7.902, 4.456, 10.514], [5.982, 8.514, 13.188], [8.501, 5.274, 8.237], [4.835, 2.643, 11.884], [6.557, 0.323, 5.662], [7.849, 10.387, 6.593], [6.054, 9.282, 11.797], [1.507, 9.246, 13.427], [1.267, 0.123, 5.468], [0.943, 2.82, 9.63], [5.297, 0.058, 7.951], [2.272, 2.344, 8.811], [1.971, 1.234, 7.681], [5.749, 4.013, 7.176], [7.004, 6.656, 6.382], [8.437, 8.031, 10.626], [9.252, 2.099, 23.896], [4.147, 5.497, 16.287], [4.242, -0.009, 19.906], [-0.002, 4.214, 18.246], [8.617, 0.959, 16.628], [2.854, 3.848, 24.322], [1.412, 7.346, 22.8], [4.003, 5.596, 23.888], [2.833, 6.22, 19.665], [5.939, 3.113, 15.984], [4.679, 5.505, 18.921], [9.25, 5.598, 23.904], [5.252, 5.597, 22.303], [5.294, 0.346, 24.27], [7.573, 2.665, 17.026], [1.102, 0.272, 20.686], [8.102, 7.349, 24.331], [6.445, 8.864, 18.354], [8.106, 0.355, 24.33], [2.318, 10.216, 18.178], [8.103, 3.847, 24.326], [4.001, 9.094, 23.894], [8.613, 6.343, 16.786], [0.002, 9.092, 22.319], [0.31, 5.899, 16.777], [6.874, 5.452, 19.528], [6.731, 0.303, 20.703], [0.045, 3.85, 24.268], [4.13, 8.003, 19.491], [0.27, 2.672, 16.722], [0.384, 2.676, 19.422], [2.53, 9.095, 22.506], [1.243, 5.171, 19.482], [3.496, 1.98, 16.49], [2.466, 9.516, 19.967], [7.781, 2.099, 22.506], [0.046, 0.348, 24.269], [6.667, 7.348, 22.797], [8.238, 2.303, 19.263], [2.854, 7.346, 24.321], [9.253, 9.098, 23.906], [4.616, 3.774, 17.365], [7.78, 9.1, 22.519], [2.526, 5.597, 22.505], [5.758, 9.044, 20.211], [0.009, 2.097, 22.313], [6.612, 3.885, 20.75], [6.325, 0.94, 17.994], [0.0, 5.601, 22.317], [2.533, 2.095, 22.512], [5.295, 3.853, 24.269], [4.09, 0.559, 17.87], [2.855, 0.344, 24.325], [6.19, 2.107, 19.863], [4.366, 2.398, 18.908], [8.853, 5.462, 18.894], [2.297, 4.083, 17.316], [6.668, 0.349, 22.802], [1.778, 7.647, 20.585], [7.779, 5.6, 22.516], [5.294, 7.343, 24.265], [4.9, 7.274, 17.482], [6.665, 3.85, 22.797], [9.797, 1.395, 20.236], [4.001, 2.096, 23.901], [6.893, 9.92, 15.63], [5.255, 2.103, 22.318], [6.76, 6.347, 17.611], [0.044, 7.349, 24.278], [5.255, 9.092, 22.312], [1.416, 3.846, 22.796], [1.417, 0.345, 22.798], [2.394, 7.113, 14.788], [2.171, 5.771, 16.212], [7.946, 9.996, 17.637], [2.69, 6.902, 17.736], [1.931, 4.266, 14.823], [5.436, 5.37, 13.674], [9.59, 7.772, 20.132], [2.299, 3.426, 11.746], [9.065, 10.289, 19.124], [8.459, 6.801, 14.793], [4.444, 9.305, 16.762], [5.385, 9.144, 15.019], [9.474, 0.942, 10.114], [1.815, 2.673, 15.813], [8.61, 4.95, 13.063], [6.701, 7.244, 20.6], [8.831, 8.381, 17.104], [0.204, 6.825, 13.474], [5.539, 7.399, 15.54], [9.407, 9.929, 14.498]]}, "run_times": ["melt and quench of 2 cells with the learned potential PET-MAD, 64 runs (164 atoms): 2,657 to 6,683 s each on 4 vCPUs (AMD EPYC, Intel Xeon).", "r²SCAN relaxation, 128 runs (164 atoms): 102 to 1,099 s each on 16 vCPUs (AMD EPYC, Intel Xeon).", "HSE06 single point, 4 runs (164 atoms): 450 to 1,037 s each on 16 vCPUs (AMD EPYC, Intel Xeon)."]}